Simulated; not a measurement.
{"material": "amorphous Hf₀.₈Zr₀.₂O₂ on 4H-SiC", "family": "amorphous insulators on GaN and silicon carbide", "design": {"channel": "4H-SiC", "host": "Hf", "guest": "Zr", "share": 0.2, "nitrogen": 0}, "what": "one cell of amorphous Hf₀.₈Zr₀.₂O₂", "formula": "Hf28Zr7O70", "method": "Quenched from the melt with the learned potential PET-MAD, which also gave the vibrations, and relaxed with its cell in r²SCAN (our DFT code). The gap with vibrations is from one snapshot, so its difference from the gap at rest is noisy. A gap is at Γ. It passes over one filled level for every 20 anions, and up to as many empty ones that are spread over fewer than ten atoms. The optical permittivity is from r²SCAN in VASP.", "check_against_measurements": {"summary": "Barriers for holes were compared with 18 photoemission values from three groups, mostly of simple oxides on GaN. A change of insulator within one group's values was 0.63 eV off, against 1.03 eV for predicting no change, but among the metal oxides alone it was hardly better than predicting no change. Barriers for electrons failed the same check (1.6 eV off, no better than no change), and oxynitrides, the interface's own dipole and the other properties are unchecked.", "properties": {"barrier for holes": {"bar": "missed, with an error in a change of 0.63 eV, where 0.5 was allowed and predicting no change gives 1.03", "least_change_taken_as_resolved": "0.65 eV"}}, "failed": {"barrier for electrons": "an error in a change of 1.63 eV, against a bar of 0.50 and 1.60 for predicting no change"}}, "known_limit": "Against 12 measured cases on GaN and SiC, ten of this method's conduction edges were within about 0.8 eV, as often high as low. MgO's was about 3 eV too low, and that of an oxide of Al and Ti 1.5 eV too high. So a change in the barrier for electrons between insulators was no better than predicting none.", "caveats": ["By our own rule, a cell is partly crystallised if its cations' strongest Bragg peak is over half a perfect crystal's. Glassy ones have 0.15 to 0.4 of it, and some lie between.", "The hybrid's gaps of these glasses can miss those of real films by about 2 eV either way. Silica's is 9.9 eV against a measured 8.9 (Afanas'ev and Stesmans, 2000), and MgO's barriers on GaN are 2.3 eV for holes and 0.1 for electrons, against a measured 1.2 and 2.8 (Supardan and colleagues, 2019)."], "quench_ps": 14.1, "partly_crystallised": false, "density_g_cm3": 8.411, "optical_permittivity_zz": 4.319, "gap_ev": {"r2scan": 4.643, "hse06": 5.758, "dielectric_dependent_pbe0": 6.345, "dielectric_dependent_pbe0_with_vibrations": 6.148}, "cations": {"Hf": {"anions_around": 6.536, "median_bond_angstrom": 2.115}, "Zr": {"anions_around": 6.286, "median_bond_angstrom": 2.119}}, "largest_force_left_ev_angstrom": 0.059, "structure_from_learned_potential": {"lattice_angstrom": [[11.029, 0.0, 0.0], [0.0, 11.029, 0.0], [0.0, 0.0, 11.029]], "sites_fractional": [["O", 0.0661, 0.5454, 0.4346], ["Hf", 0.388, 0.4166, 0.2852], ["Hf", 0.8873, 0.9144, 0.9801], ["O", 0.5476, 0.4693, 0.1642], ["Hf", 0.5006, 0.7342, 0.7787], ["Hf", 0.8492, 0.0223, 0.4131], ["O", 0.3343, 0.0072, 0.9712], ["O", 0.4492, 0.3973, 0.8915], ["O", 0.6344, 0.0508, 0.7572], ["O", 0.2657, 0.5697, 0.6547], ["O", 0.4572, 0.2571, 0.2096], ["O", 0.9726, 0.606, 0.8926], ["O", 0.2355, 0.3053, 0.6724], ["Zr", 0.6115, 0.3053, 0.0899], ["O", 0.2261, 0.0605, 0.2219], ["Zr", 0.7907, 0.0882, 0.6907], ["Hf", 0.7254, 0.7873, 0.5296], ["Hf", 0.4147, 0.555, 0.9978], ["Hf", 0.1109, 0.1559, 0.6243], ["Hf", 0.3182, 0.8819, 0.5761], ["O", 0.7429, 0.3798, 0.3424], ["O", 0.0042, 0.4763, 0.117], ["O", 0.9882, 0.0325, 0.2582], ["O", 0.3414, 0.6529, 0.868], ["O", 0.1562, 0.1495, 0.8291], ["Hf", 0.6565, 0.5535, 0.3071], ["Hf", 0.2048, 0.9517, 0.8463], ["O", 0.7735, 0.1649, 0.5141], ["O", 0.0256, 0.332, 0.5414], ["Zr", 0.124, 0.1651, 0.3343], ["O", 0.4212, 0.038, 0.5585], ["O", 0.5803, 0.6133, 0.9136], ["O", 0.2371, 0.1774, 0.4809], ["O", 0.5314, 0.5657, 0.6961], ["O", 0.9746, 0.2767, 0.309], ["Hf", 0.1595, 0.6065, 0.8127], ["O", 0.2663, 0.8111, 0.1751], ["Hf", 0.3955, 0.2178, 0.5836], ["Hf", 0.8669, 0.7439, 0.2135], ["O", 0.7822, 0.5137, 0.7799], ["O", 0.6247, 0.725, 0.2367], ["O", 0.4048, 0.6165, 0.3436], ["O", 0.9089, 0.0096, 0.8199], ["Hf", 0.8486, 0.6782, 0.771], ["Hf", 0.9159, 0.4282, 0.3949], ["O", 0.166, 0.7964, 0.5207], ["O", 0.7909, 0.7834, 0.903], ["O", 0.477, 0.9811, 0.2158], ["O", 0.7266, 0.2954, 0.7042], ["Hf", 0.2986, 0.2913, 0.8565], ["O", 0.542, 0.4434, 0.4088], ["O", 0.8452, 0.5937, 0.3298], ["O", 0.7515, 0.1035, 0.2811], ["O", 0.0188, 0.0849, 0.4803], ["O", 0.2009, 0.448, 0.9171], ["Hf", 0.8777, 0.1789, 0.1791], ["O", 0.8143, 0.4393, 0.5457], ["Hf", 0.4971, 0.0259, 0.8651], ["Hf", 0.666, 0.3154, 0.5049], ["O", 0.2812, 0.2476, 0.0288], ["O", 0.7667, 0.8691, 0.1179], ["O", 0.043, 0.2279, 0.0791], ["Hf", 0.6083, 0.4263, 0.7849], ["O", 0.078, 0.9807, 0.9899], ["O", 0.0429, 0.5121, 0.6947], ["O", 0.4617, 0.7074, 0.0852], ["O", 0.3057, 0.4934, 0.1367], ["O", 0.3793, 0.8968, 0.7659], ["O", 0.6256, 0.6449, 0.4688], ["O", 0.4068, 0.1694, 0.767], ["Hf", 0.5134, 0.0233, 0.3921], ["Zr", 0.8685, 0.4787, 0.9992], ["Hf", 0.1693, 0.4518, 0.5602], ["O", 0.6518, 0.9329, 0.4427], ["O", 0.6792, 0.3908, 0.9494], ["O", 0.855, 0.8307, 0.386], ["O", 0.8285, 0.9472, 0.5873], ["O", 0.3905, 0.8798, 0.404], ["O", 0.9338, 0.3433, 0.885], ["O", 0.1376, 0.7864, 0.818], ["O", 0.9521, 0.1998, 0.7131], ["O", 0.5592, 0.8593, 0.9163], ["O", 0.431, 0.7413, 0.6003], ["Hf", 0.6418, 0.7442, 0.0418], ["Hf", 0.4232, 0.7751, 0.2532], ["Hf", 0.3784, 0.1087, 0.1209], ["Zr", 0.1183, 0.9015, 0.1684], ["O", 0.5349, 0.1473, 0.0069], ["O", 0.3276, 0.4219, 0.4683], ["O", 0.9844, 0.7962, 0.0801], ["O", 0.5263, 0.2015, 0.4461], ["O", 0.2158, 0.3231, 0.2683], ["O", 0.6762, 0.7567, 0.7009], ["Hf", 0.4504, 0.5642, 0.5319], ["Hf", 0.9043, 0.3804, 0.6965], ["O", 0.1873, 0.995, 0.6644], ["O", 0.8901, 0.71, 0.5946], ["Hf", 0.1547, 0.379, 0.0997], ["O", 0.5175, 0.3529, 0.6268], ["Zr", 0.9895, 0.1651, 0.9099], ["Zr", 0.0224, 0.7245, 0.4587], ["O", 0.7904, 0.326, 0.1223], ["O", 0.8491, 0.0931, 0.0216], ["O", 0.0444, 0.7718, 0.2863], ["O", 0.7776, 0.616, 0.095]]}, "structure_after_r2scan": {"lattice_angstrom": [[10.829, -0.056, 0.038], [-0.056, 10.939, -0.041], [0.038, -0.041, 11.261]], "sites_fractional": [["O", 0.0723, 0.5467, 0.4383], ["Hf", 0.3861, 0.4184, 0.2855], ["Hf", 0.8852, 0.9108, 0.9814], ["O", 0.5449, 0.4738, 0.1641], ["Hf", 0.5028, 0.735, 0.7788], ["Hf", 0.8473, 0.0196, 0.4165], ["O", 0.3303, 0.0039, 0.9687], ["O", 0.4605, 0.3884, 0.9081], ["O", 0.6301, 0.0406, 0.7499], ["O", 0.2678, 0.5752, 0.6559], ["O", 0.4515, 0.2582, 0.2015], ["O", 0.9775, 0.6032, 0.8951], ["O", 0.2357, 0.3065, 0.6752], ["Zr", 0.5949, 0.3149, 0.0701], ["O", 0.2242, 0.0638, 0.2214], ["Zr", 0.7893, 0.087, 0.6905], ["Hf", 0.7258, 0.7852, 0.5346], ["Hf", 0.4056, 0.5561, 0.996], ["Hf", 0.1104, 0.1543, 0.6225], ["Hf", 0.3267, 0.8843, 0.5741], ["O", 0.7478, 0.38, 0.3443], ["O", 0.002, 0.4729, 0.1169], ["O", 0.9829, 0.032, 0.261], ["O", 0.3393, 0.6612, 0.8692], ["O", 0.1554, 0.1486, 0.8324], ["Hf", 0.66, 0.5514, 0.3014], ["Hf", 0.2006, 0.9518, 0.8435], ["O", 0.7704, 0.1639, 0.5174], ["O", 0.0261, 0.3315, 0.5423], ["Zr", 0.1214, 0.1652, 0.3364], ["O", 0.4284, 0.0416, 0.5551], ["O", 0.5762, 0.6112, 0.9129], ["O", 0.2373, 0.1801, 0.4809], ["O", 0.5269, 0.565, 0.6997], ["O", 0.9687, 0.274, 0.3105], ["Hf", 0.1614, 0.6082, 0.8119], ["O", 0.2674, 0.8148, 0.1758], ["Hf", 0.3967, 0.2203, 0.5819], ["Hf", 0.864, 0.7461, 0.216], ["O", 0.7849, 0.5198, 0.7707], ["O", 0.6235, 0.7254, 0.2391], ["O", 0.3998, 0.6172, 0.3469], ["O", 0.9011, 0.0102, 0.825], ["Hf", 0.8602, 0.6818, 0.7663], ["Hf", 0.9202, 0.4288, 0.3985], ["O", 0.1718, 0.8007, 0.5158], ["O", 0.7944, 0.7724, 0.9055], ["O", 0.4791, 0.9831, 0.2154], ["O", 0.7269, 0.2933, 0.7114], ["Hf", 0.2974, 0.2868, 0.8576], ["O", 0.542, 0.4433, 0.4019], ["O", 0.8521, 0.5931, 0.3282], ["O", 0.74, 0.0961, 0.2907], ["O", 0.019, 0.084, 0.4806], ["O", 0.2136, 0.4537, 0.9195], ["Hf", 0.864, 0.177, 0.1837], ["O", 0.8153, 0.4371, 0.5466], ["Hf", 0.496, 0.0237, 0.8638], ["Hf", 0.6671, 0.3168, 0.4989], ["O", 0.2774, 0.2449, 0.0267], ["O", 0.7626, 0.8676, 0.1162], ["O", 0.0343, 0.2273, 0.0813], ["Hf", 0.6127, 0.4299, 0.7862], ["O", 0.0757, 0.9782, 0.988], ["O", 0.0409, 0.5151, 0.6958], ["O", 0.4587, 0.7056, 0.0865], ["O", 0.3033, 0.4945, 0.1388], ["O", 0.379, 0.8967, 0.764], ["O", 0.6311, 0.6397, 0.4674], ["O", 0.4107, 0.1728, 0.766], ["Hf", 0.5236, 0.0276, 0.3867], ["Zr", 0.8721, 0.484, 0.9958], ["Hf", 0.1719, 0.4539, 0.5635], ["O", 0.6534, 0.9312, 0.451], ["O", 0.6946, 0.4018, 0.9443], ["O", 0.8541, 0.829, 0.3883], ["O", 0.8344, 0.9465, 0.5893], ["O", 0.3976, 0.8818, 0.4029], ["O", 0.9385, 0.3451, 0.8835], ["O", 0.1232, 0.7869, 0.8094], ["O", 0.9538, 0.1979, 0.7144], ["O", 0.5607, 0.8581, 0.9164], ["O", 0.4435, 0.7456, 0.5987], ["Hf", 0.6397, 0.7401, 0.0411], ["Hf", 0.4236, 0.7733, 0.2558], ["Hf", 0.379, 0.1036, 0.1191], ["Zr", 0.117, 0.9037, 0.1672], ["O", 0.5329, 0.1443, 0.002], ["O", 0.3285, 0.421, 0.4703], ["O", 0.9824, 0.7938, 0.0827], ["O", 0.5227, 0.2069, 0.4396], ["O", 0.2105, 0.3254, 0.2689], ["O", 0.6843, 0.7537, 0.7044], ["Hf", 0.4574, 0.5639, 0.5314], ["Hf", 0.9039, 0.3785, 0.6965], ["O", 0.1908, 0.9971, 0.6645], ["O", 0.8948, 0.7099, 0.5901], ["Hf", 0.1548, 0.3758, 0.102], ["O", 0.522, 0.3587, 0.6206], ["Zr", 0.9844, 0.1653, 0.9145], ["Zr", 0.0259, 0.7269, 0.4539], ["O", 0.7665, 0.3142, 0.1254], ["O", 0.8459, 0.0889, 0.0277], ["O", 0.0459, 0.7756, 0.285], ["O", 0.7753, 0.6128, 0.1021]]}, "run_times": ["r²SCAN and HSE06 on the channel's crystal in our DFT code (8 atoms): 8 s on 16 vCPUs (Intel Xeon).", "melt, quench and vibrations of the glass with PET-MAD, 6 runs (105 atoms): 1,433 to 2,146 s each on 4 vCPUs (AMD EPYC).", "r²SCAN relaxation of the glass in our DFT code, 6 runs (105 atoms): 159 to 619 s each on 16 vCPUs (AMD EPYC, Intel Xeon).", "levels of the glass in our DFT code, once with HSE06 and twice with dielectric-dependent PBE0, 6 runs (105 atoms): 418 to 557 s each on 16 vCPUs (AMD EPYC).", "melt and quench of the insulator on the channel with PET-MAD, 10 runs (270 atoms): 1,040 to 2,399 s each on 16 vCPUs (AMD EPYC, Intel Xeon).", "r²SCAN relaxation of the stack in our DFT code, 10 runs (366 atoms): 287 to 881 s each on 16 vCPUs (AMD EPYC, Intel Xeon)."]}